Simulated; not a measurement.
{"formula": "RbAgS3", "space_group": "C2/c", "property": "Bader charges", "method": {"name": "r²SCAN+rVV10, with Bader's analysis of the density", "program": "our DFT code", "known_error": "In our tests on over 100 crystals, our DFT code's and VASP's mean charges of an element differed by 0.01 e in the median, and by about 0.3 e at most, in perchlorates, where our DFT code's match a calculation with all the electrons."}, "notes": ["Sites are numbered by element in the order of the structure's list, and are given only where an element's atoms differ by 0.05 e or more.", "A Bader charge is not an oxidation state: in a salt it's usually smaller, and in an alloy it also counts how the atoms share the space.", "Our own script averages the atoms' charges, and gives any maximum of the density on a bond between two like atoms of a non-metal or metalloid to those atoms.", "The remaining notes are on the crystal's structure and ground state.", "r²SCAN+rVV10 puts Cu's and Ag's filled d levels too high, so such a compound's gap is typically 0.6 to 1.1 eV too narrow, and can close."], "structure": {"cell": {"a": 6.164, "b": 11.961, "c": 7.408, "beta": 108.46}, "sites": [["Rb", "4e", 0, 0.1603, 0.25], ["Ag", "4e", 0, 0.4501, 0.25], ["S", "4e", 0, 0.8143, 0.25], ["S", "8f", 0.2531, 0.0837, 0.9341]], "relaxed_in": "r²SCAN+rVV10", "starting_structure": "a calculated one from the Alexandria database"}, "values": {"mean_charges_e": {"Rb": 0.84, "Ag": 0.34, "S": -0.39}, "charges_of_unlike_sites_e": {"S1": -0.17, "S2": -0.5}, "mean_basin_volumes_Å3": {"Rb": 27.8, "Ag": 23.7, "S": 26.0}}, "ground_state": {"method": "r²SCAN+rVV10", "program": "our DFT code", "energy_above_hull_meV_per_atom": 57, "magnetic_order": "none"}, "run_times": {"this_property": ["Our DFT code, r²SCAN+rVV10 single point with Bader charges (10 atoms, 180 k-points): 14 s on 16 vCPUs (Intel Xeon)."]}}